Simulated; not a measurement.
{"formula": "C5H5CuIN3O", "space_group": "C2/c", "property": "effective masses", "method": {"name": "r²SCAN+rVV10 without spin–orbit coupling or phonons, as the bare bands' conductivity masses, averaged over each edge's carriers at 300 K", "program": "The DFT code and BoltzTraP2 26.3.1"}, "notes": ["A carrier's mass is the harmonic mean over directions.", "The distance to the next band is the least at one k-point, among the states within 0.1 eV of the edge.", "Spin–orbit coupling on its heavy atoms can change the masses markedly.", "Values are capped at 50 mₑ. A heavier mass is only rough, and the interpolation's noise can make it far too light.", "Coordinates of k are in the reciprocal axes of the conventional cell.", "The remaining notes are on the crystal's structure and ground state.", "r²SCAN binds monovalent Cu in halides too weakly against divalent Cu and the metal, by 0.3 to 0.5 eV for each Cu atom in our tests against measurement. So it makes the real CuCl, CuBr and CuI unstable, and halides with less Cu too stable.", "r²SCAN+rVV10 puts Cu's and Ag's filled d levels too high, so such a compound's gap is typically 0.6 to 1.1 eV too narrow, and can close."], "caution": "Some of these results are doubtful; see the notes after them.", "structure": {"cell": {"a": 29.19, "b": 3.965, "c": 14.277, "beta": 110.74}, "sites": [["Cu", "8f", 0.2314, 0.1709, 0.2889], ["C", "8f", 0.0467, 0.259, 0.6211], ["C", "8f", 0.0819, 0.0797, 0.7099], ["C", "8f", 0.101, 0.1863, 0.3598], ["C", "8f", 0.1293, 0.0313, 0.712], ["C", "8f", 0.1483, 0.2429, 0.3616], ["O", "8f", 0.0627, 0.4007, 0.5615], ["N", "8f", -0.0003, 0.2539, 0.6118], ["N", "8f", 0.0673, 0.0287, 0.2836], ["N", "8f", 0.1626, 0.134, 0.2873], ["H", "8f", 0.0117, 0.1336, 0.8376], ["H", "8f", 0.0249, 0.3705, 0.9495], ["H", "8f", 0.0903, 0.2693, 0.4217], ["H", "8f", 0.1403, 0.1238, 0.6518], ["H", "8f", 0.1751, 0.3772, 0.4227], ["I", "8f", 0.2204, 0.1664, 0.0998]], "relaxed_in": "r²SCAN+rVV10", "starting_structure": "a measured one from the Crystallography Open Database"}, "values": {"electron_mass_mₑ": 11, "electron_masses_by_direction_mₑ": {"at 19° from the normal to the bc plane": 4.8, "along b": 18, "at 19° from c": 43}, "electron_density_of_states_mass_mₑ": 10, "effective_density_of_conduction_states_at_300_K_per_cm3": 8.2e+20, "conduction_bottom_at": "near k = (0, 0.45, 0)", "distance_to_the_next_conduction_band_eV": 0.0, "hole_mass_mₑ": 1.3, "hole_masses_by_direction_mₑ": {"along b": 0.44, "along c": 20, "normal to the bc plane": "over 50"}, "hole_density_of_states_mass_mₑ": 3.8, "effective_density_of_valence_states_at_300_K_per_cm3": 1.9e+20, "valence_top_at": "zone-boundary point k = (1, 0, 0)", "distance_to_the_next_valence_band_eV": 0.0}, "ground_state": {"method": "r²SCAN+rVV10", "program": "dft", "energy_above_hull_meV_per_atom": 188, "magnetic_order": "none"}, "notes_on_the_results": {"notes": ["Holes, whose edge lies at the zone-boundary point k = (1, 0, 0): 0.44 mₑ along b, 20.1 along c and over 1500 normal to the bc plane, with a harmonic mean of 1.28. Their density-of-states mass, with all bands and valleys, is 3.85 mₑ. At the edge's own wavevector, the next band lies 0.03 eV lower. Among the states within 0.1 eV of the edge, that vertical distance falls to zero.", "With spin–orbit coupling the valence top is at Γ, so the holes' masses may differ from these.", "The gap of these bands, 0.71 eV, is well under HSE06's with spin–orbit coupling, 1.44, so their edges may be other states than the real ones, or have other shapes."], "on_the_method": {"known_error": "We have no test on bands as narrow as its electrons', whose masses depend strongly on the functional, and whose real carriers often hop as small polarons."}}, "run_times": {"this_property": ["r²SCAN+rVV10 single point with band energies, 6 runs (64 atoms, 40 k-points): from 15 s (bands at 2 k-points) to 98 s (bands at 320 k-points) on 16 vCPUs (AMD EPYC), summing to 6.0 min.", "BoltzTraP2, band interpolation and Boltzmann transport (64 atoms, 8 bands, 457 irreducible k-points): 4 s on 4 vCPUs (AMD EPYC).", "Together these used 96 vCPU-minutes."]}}